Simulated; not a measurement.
{"formula": "LaMn4O(BO3)3", "space_group": "Cm", "property": "surface energy and band edges", "of": {"face": "(0 0 1)", "terminations": ["O, with 2 Mn at 0.25 Å and B at 0.41 Å beneath it as cut", "O, with 2 Mn at 0.23 Å and 2 O at 0.40 Å beneath it as cut"]}, "method": {"name": "r²SCAN+U (U = 1.7 eV on Mn) on a slab", "program": "dft"}, "notes": ["The cut breaks 13.2 Mn–O (2.18 to 2.27 Å) and 3.3 La–O (2.31 to 2.47 Å) bonds per nm², for the two new faces together.", "The slab's two sides differ, so its energy and stress are their means, and any pair of numbers is in the order of the terminations.", "With a U, the d or f electrons at a face may have several states, and no other was sought.", "The slab is bare and stoichiometric. A learned potential (PET-OMat) chose its cut.", "The remaining notes are on the crystal's structure and ground state.", "In our tests on oxides of divalent Mn or Ni, the gap in r²SCAN with a U was mostly too narrow, by up to 1.8 eV.", "r²SCAN+U can choose the wrong magnetic order, or give one to a crystal that really has none."], "caution": "Some of these results are doubtful; see the notes after them.", "structure": {"cell": {"a": 7.816, "b": 15.512, "c": 3.447, "beta": 100.25}, "sites": [["La", "2a", -0.0022, 0, -0.0017], ["Mn", "4b", 0.1557, 0.3845, 0.3476], ["Mn", "4b", 0.2968, 0.1783, 0.6775], ["B", "2a", 0.3994, 0, 0.7248], ["B", "4b", 0.4762, 0.3011, 0.1058], ["O", "2a", 0.2223, 0, 0.6032], ["O", "2a", 0.799, 0, 0.4152], ["O", "4b", 0.129, 0.1532, 0.1115], ["O", "4b", 0.3212, 0.3353, 0.9133], ["O", "4b", 0.478, 0.2235, 0.2974], ["O", "4b", 0.4852, 0.0776, 0.7835]], "relaxed_in": "r²SCAN+U (U = 1.7 eV on Mn)", "starting_structure": "a calculated one from the Open Quantum Materials Database", "slab": {"atoms": 108, "thickness_A": 20.4, "surface_cell": {"a": 7.82, "b": 8.68, "gamma": 63.3}}}, "values": {"mean_surface_energy_J_per_m2": null, "ionisation_energy_eV": null, "electron_affinity_eV": null}, "ground_state": {"method": "r²SCAN+U", "program": "dft", "energy_above_hull_meV_per_atom": 40, "magnetic_order": "antiferromagnetic"}, "notes_on_the_results": {"notes": ["As cut, the slab has an electric field inside, from a polar cut or from charge that passes between its sides, and it wasn't relaxed. Another termination of this face needn't have one. Such a field tilts a slab's levels, and makes its energy depend on its thickness. So its figures are unreliable, and none is given as a value."], "on_the_method": {"known_error": "None applies, since it gives no value."}}, "run_times": {"this_property": ["The learned potential PET-OMat, first guess at the structure, which DFT may not use (18 atoms): 12 s on 4 vCPUs (Intel Xeon).", "The learned potential PET-OMat, screening and relaxations of candidate slabs, 6 runs: from 8 s (at most 96 atoms) to 10 min (at most 96 atoms, 12 faces) on 16 vCPUs, summing to 21 min.", "r²SCAN+U single point, 26 runs (spin-polarised): from 8 s (18 atoms, 72 k-points) to 22 min (108 atoms, 49 k-points, cell with vacuum) on 16 vCPUs, summing to 2.5 h.", "r²SCAN+U single point, 2 runs (180 atoms, 28 k-points, spin-polarised, cell with vacuum): 12 to 14 min each on 32 vCPUs (AMD EPYC).", "r²SCAN+U relaxation in a fixed cell, 6 runs (spin-polarised, cell with vacuum): from 45 s (36 atoms, 15 k-points, 7 steps) to 23 min (108 atoms, 25 k-points, 10 steps) on 16 vCPUs, summing to 31 min.", "r²SCAN+U single point with band energies, 2 runs (spin-polarised): 8 s (18 atoms, 45 k-points, bands at 1 k-point) and 3.4 min (54 atoms, 18 k-points, bands at 38 k-points, cell with vacuum) on 16 vCPUs.", "HSE06 single point with band energies (18 atoms, 45 k-points, bands at 2 k-points, spin-polarised): 90 s on 16 vCPUs (Intel Xeon).", "HSE06 single point, 2 runs (spin-polarised, cell with vacuum): 2.2 min (36 atoms, 8 k-points) and 8.8 min (72 atoms, 9 k-points) on 16 vCPUs (Intel Xeon).", "Together these used 71 vCPU-hours.", "These runs were for 8 cuts of its faces together."]}}